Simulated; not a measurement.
{"subject": "Diffusion of one Ta adatom on Cu(111) under 3% of biaxial tension", "series": ["Adatoms on Cu(111) under 3% of biaxial tension, in which the adatom changes", "Ta adatoms on Cu(111), under strain, in which the biaxial strain changes"], "substrate": "The cell has Cu₆₄ and one adatom, in 10.37 × 10.37 Å at 60°, and is 21.7 Å high. It was cut from the fcc crystal (a = 3.561 Å in r²SCAN+rVV10), with close-packed rows along x, and its lowest 32 atoms are held. The clean slab was relaxed in each semilocal method, also from one random shake, which found nothing lower by over 0.02 eV. No other reconstruction was tried, whatever the real face does.", "method": {"r²SCAN+rVV10": "Plane-wave PAW in the DFT code, with a cutoff of 450 eV (the middle of a smooth one), 3 × 3 k-points centred on Γ, Gaussian smearing of 0.15 eV extrapolated to zero, and a dipole correction. Spin is collinear, with a free moment. Each site and saddle is converged to 0.03 eV/Å on DFT's own forces, and each saddle's DFT curvature along its path is negative or nearly zero, unless a doubt says otherwise. Forces had an SCF tolerance of 1e-6 eV an atom, which is looser than the default. Each energy had the default, and the program's search for lower electronic states.", "PBEsol": "Converged in the same way at its own lattice constant (+0.1%), with a cutoff of 420 eV. Its points began at r²SCAN+rVV10's, and it had no search of its own for other sites or paths.", "RPBE": "Converged in the same way at its own lattice constant (+3.2%), with a cutoff of 420 eV. Its points began at r²SCAN+rVV10's, and it had no search of its own for other sites or paths.", "search": "The learned potential PET-MAD-S v1.6.0 and then PET-OMat-S v1.0.0, corrected to this case's 20 r²SCAN+rVV10 points, proposed the structures. From 6 unlike places it found 2 sites and traced 3 paths between sites, and 6 exchanges with one surface atom, of which DFT followed the lowest if it came within about 0.6 eV of the hops. Every energy here is DFT's, but which sites a saddle joins, and the stability of each point in other directions, rest on that corrected potential. An exchange that DFT didn't follow can still end far below the adatom's lowest site.", "left_out": "The energies have no zero-point or thermal part, and no spin–orbit coupling. The cell is neutral, and the surface has no defects but those named."}, "known_errors": ["No measurement on a strained, capped, alloyed or partly covered metal was compared. Against 87 measured barriers on flat faces, mostly of metals, r²SCAN+rVV10's median error is 26% (0.08 eV), more often too high than too low, which misses our mark of 20%. Between cases that share an adatom or a substrate and differ by over 0.1 eV, it has the right order in 169 of 186 pairs, with a mean error of 47% of the mean difference. The measurements have errors too, and those of different laboratories sometimes differ severalfold. On the 67 that all three have, the median errors are 25% in r²SCAN+rVV10, 26% in PBEsol and 19% in RPBE.", "Against 26 measured adsorption energies of metal atoms, nearly all on metals, r²SCAN+rVV10's median error is 26% (0.53 eV; always guessing the measured median gives 15%), and it binds too strongly in 21. That misses our mark of 10%.", "A harder search from other starts, begun on another potential, was made for 24 random cases of this sort. It changed none of 31 barriers by over 0.03 eV, and 2 more had a value in only one of the searches. Rearranged structures are only met by chance, and it met one over 0.1 eV below the usual search's lowest in 1 of those cases. In one its lowest site was 1.6 eV (20%) higher.", "In 15 random cases on flat metals, two more layers with a finer k-mesh and more vacuum changed barriers by a mean of 0.01 eV (2% of their mean size) and at most 0.03 eV, and adsorption energies by a mean of 0.04 eV (1% or less of their mean size) and at most 0.14 eV. In 1 case the larger cell gave no barrier. In one more the two cells' lowest sites were unlike structures, 2.8 eV apart.", "In 11 random cases on flat metals, a wider cell changed barriers by a mean of 0.01 eV (3% of their mean size) and at most 0.07 eV, and adsorption energies by a mean of 0.04 eV (1% of their mean size) and at most 0.11 eV. In one more the two cells' lowest sites were unlike structures, 1.1 eV apart."], "meanings": "An adsorption energy is from the clean slab and the free atom, and is negative where the atom binds. A barrier for hopping is the highest saddle on the lowest route that was found from the adatom's lowest site to a copy of it, less that site's energy. A structure counts as rearranged, and not as a site, if an atom of the slab has left its place, or if the adatom lies over 2 Å below where it would touch the slab from above (by covalent radii).", "energies_eV": {"barrier for hopping, in the easiest direction": {"r²SCAN+rVV10": 0.051, "PBEsol": 0.07, "RPBE": 0.063}, "adsorption energy": {"r²SCAN+rVV10": -4.112, "PBEsol": -4.623, "RPBE": -3.327}}, "agreement_between_methods": ["The barrier for hopping spans 0.019 eV among these 3 methods, or 31% of their mean size.", "The adsorption energy spans 1.296 eV among these 3 methods, or 32% of their mean size.", "They agree on the sign of each energy that more than one of them gives."], "rates_per_second": {"about": "At 25, 100, 250 and 400 °C, for crossing one copy of that saddle from the site that its barrier counts from, by transition-state theory with no tunnelling or recrossing. Every method takes r²SCAN+rVV10's prefactors, which treat the adatom alone, on a held slab, as a quantum harmonic oscillator. The prefactors haven't been checked against measurements, and an error of 0.1 eV in a barrier changes a rate 49-fold at 25 °C and 5.6-fold at 400 °C.", "hopping, in the easiest direction": {"prefactor": "2.3e12, 2.3e12, 2.3e12, 2.2e12 (from vibrations of 1.7, 2.6 and 3.8 THz at the site, and 2.0 and 3.7 THz across the saddle)", "note": "The barrier is under 3 kT from 25 °C in r²SCAN+rVV10, PBEsol and RPBE. The motion is then no longer by separate hops, and the rate is only a scale.", "r²SCAN+rVV10": "3.1e11, 4.6e11, 7.3e11, 9.3e11", "PBEsol": "1.5e11, 2.6e11, 4.8e11, 6.7e11", "RPBE": "1.9e11, 3.2e11, 5.6e11, 7.6e11", "fastest_over_slowest": "2.1, 1.8, 1.5, 1.4"}}, "routes_in_r²SCAN+rVV10": {"barrier for hopping, in the easiest direction": "Routes of this height span the whole plane. On the corrected potential one of them has 3 moves, of 0.9, 1.0 and 0.9 Å, and advances by (1.3, 2.2) Å."}, "sites_and_saddles_in_r²SCAN+rVV10": {"lowest site": {"place": "0.3 Å from an hcp hollow (above an atom of the second layer)", "nearest_neighbours_A": "1 Cu at 2.39, 1 Cu at 2.40, 1 Cu at 2.51", "height_over_the_clean_slab's_outermost_atom_A": 1.73, "most_displaced_atom_of_the_slab": "Cu, by 0.23 Å", "adatom's_Bader_charge_e": 0.65, "adatom's_Hirshfeld_moment_muB": 1.93, "cell's_moment_muB": 2.88, "change_in_the_work_function_eV": -0.65, "atoms_around_the_adatom_A": "Ta 0.00 0.00 0.00; Cu -1.51 0.48 -1.79; Cu 1.51 0.48 -1.79; Cu 0.00 -1.87 -1.68; Cu 0.00 2.52 -1.62; Cu -2.58 -1.81 -1.69; Cu 2.58 -1.81 -1.69; Cu 0.00 -0.31 -3.69; Cu -2.61 2.70 -1.71; Cu 2.62 2.70 -1.71"}, "saddle of the hop": {"energy_over_the_lowest_site_eV": 0.051, "place": "an fcc hollow (above no atom of the second layer)", "nearest_neighbours_A": "1 Cu at 2.43, 2 Cu at 2.44", "height_over_the_clean_slab's_outermost_atom_A": 1.81, "most_displaced_atom_of_the_slab": "Cu, by 0.13 Å", "adatom's_Bader_charge_e": 0.62, "adatom's_Hirshfeld_moment_muB": 2.07, "cell's_moment_muB": 2.95, "change_in_the_work_function_eV": -0.7, "adatom's_rough_share_of_the_motion_along_the_path": 0.6, "atoms_around_the_adatom_A": "Ta 0.00 0.00 0.00; Cu -1.37 -0.80 -1.84; Cu 0.04 1.62 -1.83; Cu 1.42 -0.78 -1.83; Cu -2.51 1.48 -1.73; Cu 0.03 -2.93 -1.73; Cu 2.59 1.49 -1.74; Cu -1.26 0.76 -3.80; Cu 0.03 -1.48 -3.80; Cu 1.33 0.76 -3.80"}}, "clean_surface": {"work_function_eV": {"r²SCAN+rVV10": 4.8, "PBEsol": 4.82, "RPBE": 4.47}, "top_layer's_d_band_centre_from_the_Fermi_level_eV": {"r²SCAN+rVV10": {"Cu": -2.52}}}, "free_atom": {"moment_muB": {"r²SCAN+rVV10": 3.0, "PBEsol": 3.0, "RPBE": 3.0}}, "run_times": ["r²SCAN+rVV10 relaxation of a bulk metal in the DFT code (1 atoms): 8 s on 8 vCPUs (AMD EPYC).", "r²SCAN+rVV10 relaxation of a clean slab (64 atoms): 256 s on 16 vCPUs (AMD EPYC).", "search for sites and paths on the learned potential PET-MAD-S v1.6.0 (65 atoms): 279 s on 8 vCPUs (AMD EPYC).", "r²SCAN+rVV10 single points that steer the search in the DFT code, 5 runs (65 atoms): 10 to 22 s each on one H100.", "search for sites and paths on the learned potential PET-OMat-S v1.0.0, corrected to the DFT points so far, 3 runs (65 atoms): 88 to 281 s each on 8 vCPUs (AMD EPYC).", "r²SCAN+rVV10 points that settle a minimum, and its search for lower states, in the DFT code, 2 runs (65 atoms): 37 to 44 s each on one H100.", "r²SCAN+rVV10 points that settle a saddle, and its search for lower states, in the DFT code, 2 runs (65 atoms): 51 to 81 s each on one H100.", "r²SCAN+rVV10 single point of a clean slab, with the search for lower states, in the DFT code (64 atoms): 281 s on 16 vCPUs (AMD EPYC).", "r²SCAN+rVV10 states of a free atom in the DFT code (1 atoms): 49 s on 8 vCPUs (AMD EPYC).", "r²SCAN+rVV10 single points for the adatom's vibrations in the DFT code, 2 runs (65 atoms): 33 to 34 s each on one H100.", "PBEsol relaxation of a bulk metal in the DFT code (1 atoms): 7 s on 8 vCPUs (AMD EPYC).", "PBEsol relaxation of a clean slab, 2 runs (64 atoms): 19 to 200 s each on 16 vCPUs (AMD EPYC).", "PBEsol single point of a clean slab, with the search for lower states, in the DFT code (64 atoms): 229 s on 16 vCPUs (AMD EPYC).", "PBEsol states of a free atom in the DFT code (1 atoms): 16 s on 8 vCPUs (AMD EPYC).", "PBEsol points that settle a minimum, and its search for lower states, in the DFT code, 2 runs (65 atoms): 27 to 59 s each on one H100.", "PBEsol points that settle a saddle, and its search for lower states, in the DFT code, 2 runs (65 atoms): 31 to 38 s each on one H100.", "RPBE relaxation of a bulk metal in the DFT code (1 atoms): 6 s on 8 vCPUs (AMD EPYC).", "RPBE relaxation of a clean slab, 2 runs (64 atoms): 25 to 229 s each on 16 vCPUs (AMD EPYC).", "RPBE single point of a clean slab, with the search for lower states, in the DFT code (64 atoms): 277 s on 16 vCPUs (AMD EPYC).", "RPBE states of a free atom in the DFT code (1 atoms): 17 s on 8 vCPUs (AMD EPYC).", "RPBE points that settle a minimum, and its search for lower states, in the DFT code, 2 runs (65 atoms): 31 to 32 s each on one H100.", "RPBE points that settle a saddle, and its search for lower states, in the DFT code, 2 runs (65 atoms): 39 to 46 s each on one H100."]}